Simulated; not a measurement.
{"formula": "Cs2InVBr6", "space_group": "Fm-3m", "property": "Bader charges", "method": {"name": "r²SCAN+U+rVV10 (U = 1 eV on V), with Bader's analysis of the density", "program": "our DFT code", "known_error": "In our tests on over 100 crystals, our DFT code's and VASP's mean charges of an element differed by 0.01 e in the median, and by about 0.3 e at most, in perchlorates, where our DFT code's match a calculation with all the electrons."}, "notes": ["A Bader charge is not an oxidation state: in a salt it's usually smaller, and in an alloy it also counts how the atoms share the space.", "Our own script averages the atoms' charges, and gives any maximum of the density on a bond between two like atoms of a non-metal or metalloid to those atoms.", "The remaining notes are on the crystal's structure and ground state.", "In our tests on five chlorides and bromides, the gap in r²SCAN with a U was up to 1.5 eV too narrow.", "r²SCAN+U+rVV10 can choose the wrong magnetic order, or give one to a crystal that really has none."], "values": {"mean_charges_e": {"Cs": 0.87, "In": 0.82, "V": 1.6, "Br": -0.69}, "mean_basin_volumes_Å3": {"Cs": 40.9, "In": 25.2, "V": 10.4, "Br": 38.4}}, "structure": {"cell": {"a": 11.165}, "sites": [["Cs", "8c", 0.25, 0.25, 0.25], ["In", "4a", 0, 0, 0], ["V", "4b", 0.5, 0.5, 0.5], ["Br", "24e", 0.2709, 0, 0]], "relaxed_in": "r²SCAN+U+rVV10 (U = 1 eV on V)", "starting_structure": "a calculated one from the Alexandria database"}, "ground_state": {"method": "r²SCAN+U+rVV10", "program": "our DFT code", "energy_above_hull_meV_per_atom": 106, "magnetic_order": "antiferromagnetic"}, "run_times": {"this_property": ["Our DFT code, r²SCAN+U+rVV10 single point with Bader charges (20 atoms, 64 k-points, spin-polarised): 74 s on 16 vCPUs (Intel Xeon)."]}}